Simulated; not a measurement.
{"formula": "PtRhO4", "space_group": "I4_1md", "property": "band gap", "method": {"name": "HSE06, without phonons or spin–orbit coupling", "program": "dft", "known_error": "In our tests HSE06 and r²SCAN disagreed on which magnets are half-metals, as on Co₂MnSi and Co₂FeSi, and we have no test of one spin's gap against measurement."}, "notes": ["HSE06 exaggerates a metal's splitting of the spins, and can make a half-metal of one that really has no such gap, or no moments.", "The calculation keeps the crystal's symmetry, so it could miss a gap that needs orbitals or charges to order, or atoms to pair.", "Spin–orbit coupling, which is left out, can open a gap in a partly filled 4d or 5d shell.", "An atomic sphere holds only a third to three quarters of a 4d or 5d ion's spin.", "The remaining notes are on the crystal's structure and ground state.", "Without a U, r²SCAN can turn an insulating oxide or halide with moments into a metal.", "The magnetic orders were compared without spin–orbit coupling, which is strong on Rh, and can change which is lowest.", "r²SCAN can give a metal moments that are too large, or that the real one lacks, and can choose the wrong order."], "caution": "The crystal's structure or ground state is in some doubt; see the notes after the results.", "structure": {"cell": {"a": 6.384, "c": 6.258}, "sites": [["Pt", "4a", 0, 0, 0], ["Rh", "4a", 0, 0, 0.4955], ["O", "8b", 0, 0.3062, 0.4987], ["O", "8b", 0, 0.3089, 0.9974]], "relaxed_in": "r²SCAN", "starting_structure": "a calculated one from the Alexandria database"}, "values": {"band_gap_eV": 0.0, "gap_of_one_spin_eV": 1.2, "sizes_of_the_largest_moments_within_atomic_spheres_μB": {"Rh": 0.45, "O": 0.16}}, "ground_state": {"method": "r²SCAN", "program": "dft", "energy_above_hull_meV_per_atom": 11, "band_gap_eV": 0.0, "band_gap_with_spin_orbit_eV": 0.0, "magnetic_order": "ferromagnetic", "kind_of_order_is_decided_in_this_method": false}, "notes_on_the_results": {"notes": ["It is a half-metal in HSE06: the majority spin has a gap of 1.20 eV, with the Fermi level about 0.3 eV above the gap's lower edge.", "In r²SCAN it isn't a half-metal.", "The remaining notes are on the crystal's structure and ground state.", "The magnetic order is undecided, since the lowest states are too close to rank with confidence."]}, "run_times": {"this_property": ["HSE06 single point with band energies, 2 runs (12 atoms, 5×5×5 k-mesh, bands at 10 k-points, spin-polarised): 67 to 72 s each on 16 vCPUs (AMD EPYC).", "PBEsol+U single point, 6 runs (12 atoms, 3×3×3 k-mesh, spin-polarised): 7 to 9 s each on 4 vCPUs, summing to 47 s.", "PBEsol+U search for the lowest filling of the orbitals (12 atoms, 3×3×3 k-mesh, spin-polarised, light settings): 7 s on 4 vCPUs (Intel Xeon).", "Together these used 41 vCPU-minutes."]}}